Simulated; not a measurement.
{"formula": "V3Rh2Pt", "space_group": "Imma", "property": "relaxed structure and formation energy", "method": {"name": "r²SCAN", "program": "dft", "known_error": "On magnetic metals in our tests, it missed measured formation enthalpies by 0.08 eV per atom and volumes by 2% on average. Its competing phases and elements may have used any of our builds. Put on one zero, their energies agreed within 0.13 meV per atom in nine of ten, but about one magnetic run in fifty ended in another state."}, "notes": ["A learned potential took the relaxation's first steps, and DFT finished it. No distortion of lower symmetry was looked for, except any that an order of spins or orbitals brings, so the crystal may be unstable against one.", "The values with spin–orbit coupling rest on a further run, with no atom moved and the spins started along c. All the others leave it out.", "The hull is built from a list of measured and predicted phases of these elements, in the same method. Most of those were relaxed by a learned potential and then loosely by DFT, which in a few left the potential's cell as it was.", "In our tests the cohesive energies of 22 transition metals missed by 0.4 eV per atom on average, and a compound carries its elements' errors in proportion.", "The states at the Fermi level are averaged over about 0.1 eV.", "A label such as V1 counts that element's sites, in the structure's order.", "The formation energy is relative to bcc V, fcc Rh and fcc Pt.", "Our list of phases has no other structure of this formula, so none was compared.", "r²SCAN can give a metal moments that are too large, or that the real one lacks, and can choose the wrong order."], "caution": "Some of these results are doubtful; see the notes after them.", "values": {"formation_energy_eV_per_atom": -0.495, "energy_above_hull_meV_per_atom": 26, "cohesive_energy_eV_per_atom": 5.59, "band_gap_eV": 0.0, "states_at_fermi_level_per_eV_per_atom": 0.79, "unenhanced_sommerfeld_coefficient_mJ_per_K2_per_mol_of_atoms": 1.86, "density_g_per_cm3": 11.17, "volume_Å3_per_atom": 13.72, "magnetic_order": "ferrimagnetic", "kind_of_order_is_decided_in_this_method": false, "net_moment_μB_per_formula_unit": 0.31, "formation_energy_with_spin_orbit_eV_per_atom": -0.494, "band_gap_with_spin_orbit_eV": 0.0, "states_at_fermi_level_with_spin_orbit_per_eV_per_atom": 0.78, "dimensions_of_bonding": 3, "is_polar": false, "nearest_neighbours_Å": {"V–Rh": 2.63, "V–Pt": 2.67}, "neighbours": {"V1": "6 Rh (2 at 2.66 and 4 at 2.67 Å), 2 Pt at 2.67 Å and 4 V at 2.71 Å [cuboctahedron]", "V2": "5 Rh (3 at 2.63, 1 at 2.65 and 1 at 2.69 Å), 4 V (2 at 2.71 and 2 at 2.75 Å) and 3 Pt (2 at 2.71 and 1 at 2.72 Å) [cuboctahedron]", "Rh1": "8 V (4 at 2.63, 2 at 2.65 and 2 at 2.66 Å) and 4 Rh (2 at 2.72 and 2 at 2.74 Å) [cuboctahedron]", "Rh2": "8 V (2 at 2.63, 4 at 2.67 and 2 at 2.69 Å), 2 Pt at 2.71 Å and 2 Rh at 2.72 Å [cuboctahedron]", "Pt": "8 V (2 at 2.67, 4 at 2.71 and 2 at 2.72 Å), 2 Rh at 2.71 Å and 2 Pt at 2.72 Å [cuboctahedron]"}, "lowest_mixture_of_other_formulas": [{"formula": "VRh", "space_group": "Cmmm", "share_of_atoms": 0.667, "formation_energy_eV_per_atom": -0.442, "structure_is_from": "the Materials Project"}, {"formula": "VPt", "space_group": "Pmma", "share_of_atoms": 0.333, "formation_energy_eV_per_atom": -0.678, "structure_is_from": "the Materials Project"}], "energy_above_that_mixture_meV_per_atom": 26}, "structure": {"cell": {"a": 3.853, "b": 7.414, "c": 11.525}, "sites": [["V", "4a", 0, 0, 0], ["V", "8h", 0, 0.0078, 0.335], ["Rh", "4e", 0, 0.25, 0.1657], ["Rh", "4e", 0, 0.25, 0.5013], ["Pt", "4e", 0, 0.25, 0.8333]], "relaxed_in": "r²SCAN", "before_relaxation": {"source": "a calculated one from the Alexandria database", "space_group": "Imma", "cell": {"a": 3.846, "b": 7.483, "c": 11.61}, "sites": [["V", "4a", 0, 0, 0], ["V", "8h", 0, 0.0071, 0.3343], ["Rh", "4e", 0, 0.25, 0.1661], ["Rh", "4e", 0, 0.25, 0.5011], ["Pt", "4e", 0, 0.25, 0.8332]]}}, "notes_on_the_results": {"notes": ["The magnetic order is undecided, since the lowest states are too close to rank with confidence."]}, "run_times": {"relaxation_and_ground_state": ["The learned potential PET-OMat, first guess at the structure, which DFT may not use (12 atoms): 8 s on 4 vCPUs (AMD EPYC).", "r²SCAN single point, 2 runs (12 atoms, 48 k-points, spin-polarised): 45 to 75 s each on 4 vCPUs (AMD EPYC).", "r²SCAN single point, 5 runs (spin-polarised, light settings): from 63 s to 4.5 min (both of those: 12 atoms, 300 k-points) on 16 vCPUs (AMD EPYC), summing to 12 min.", "r²SCAN single point (24 atoms, 150 k-points, spin-polarised, light settings): 4.7 min on 32 vCPUs (AMD EPYC).", "r²SCAN relaxation, 12 runs: from 13 s (12 atoms, 288 k-points, 5 steps) to 80 s (24 atoms, 135 k-points, spin-polarised, 6 steps) on 16 vCPUs (AMD EPYC), summing to 7.3 min.", "r²SCAN single point, 3 runs (12 atoms): from 14 s (288 k-points, light settings) to 35 s (540 k-points) on 4 vCPUs (AMD EPYC), summing to 66 s.", "r²SCAN single point, 22 runs: from 10 s (12 atoms, 300 k-points, spin-polarised, light settings) to 87 s (24 atoms, 320 k-points, spin-polarised) on 16 vCPUs (AMD EPYC), summing to 13 min.", "r²SCAN single point with band energies (12 atoms, 640 k-points, bands at 192 k-points, spin-polarised): 43 s on 16 vCPUs (AMD EPYC).", "r²SCAN single point with density of states (12 atoms, 135 k-points, 1,080-point k-mesh for the density of states, spin-polarised): 35 s on 16 vCPUs (AMD EPYC).", "r²SCAN+SOC single point with density of states (12 atoms, 135 k-points, 1,080-point k-mesh for the density of states): 1.8 min on 16 vCPUs (AMD EPYC).", "Together these used 12 vCPU-hours."]}}